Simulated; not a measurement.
{"formula": "PtS2", "space_group": "P-3m1", "property": "the optical frequencies, with the atoms that move in each", "method": {"name": "lattice dynamics at Γ, starting from the crystal as relaxed in BLYP", "program": "our DFT code", "run_in": "BLYP", "as_run": ["Our DFT code calculated the vibrations at Γ by perturbation theory in BLYP, for the relaxed crystal."], "in_general": "The harmonic frequencies at the zone centre of the primitive cell are calculated in the ground state's own method and magnetic order, for a metal or an insulator. They leave out the longitudinal shift, anharmonicity and the rest of the zone, so they can't show that a crystal is stable. Against 15 or more crystals' measurements, r²SCAN's and HSE06's highest frequency was typically 2 or 3% off, more if soft. Our DFT code gives the force constants, or VASP the forces on displaced atoms, from which our own scripts take them. The scripts impose the crystal's symmetry and the acoustic sum rule, and find the modes."}, "notes": ["Our DFT code calculated the vibrations at Γ by perturbation theory in BLYP, for the relaxed crystal."], "caution": "Some of these results are doubtful; see the notes after them.", "structure": {"cell": {"a": 3.64, "c": 10.789}, "sites": [["Pt", "1a", 0, 0, 0], ["S", "2d", "1/3", "2/3", 0.1158]], "relaxed_in": "BLYP", "starting_structure": "a measured one from the Crystallography Open Database"}, "values": {"lowest_optical_vibration_at_Γ_in_cm⁻¹": 266, "highest_vibration_at_Γ_without_the_longitudinal_shift_in_cm⁻¹": 309}, "notes_on_the_results": {"notes": ["Optical vibrations at Γ in cm⁻¹, each with the element that has the largest share of its kinetic energy: 266 (×2, 100% S), 283 (×2, 75% S), 303 (75% S), 309 (100% S). In a polar crystal these are the transverse frequencies.", "Each element's frequency in cm⁻¹, if one of its atoms moved in every primitive cell, all in step, with the other atoms held, as a root mean square over sites and directions: Pt 144 and S 267. That leaves out the forces between an atom and its own copies, the nearest 3.6 Å away, so an atom that moved alone could be far faster. The root mean square of all the frequencies at Γ, with the three acoustic ones as zero, is 233 cm⁻¹."], "on_the_method": {"caveats": ["Its layers, chains or molecules are all but unbound in this functional, so its volume probably depends on where the relaxation stopped."]}}, "run_times": {"this_calculation": ["Our DFT code, BLYP DFPT Γ-point phonons with their ground state (3 atoms, 144 k-points): 26 s on 4 vCPUs (Intel Xeon)."]}}